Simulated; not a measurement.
{"formula": "Sr4Ca8Mg", "space_group": "C2/m", "property": "electric field gradients and quadrupole couplings", "method": {"name": "r²SCAN", "program": "dft", "known_error": "In our tests on 74 crystals, 83 quadrupole couplings of various elements lay typically 10% from the measured ones, and within 25% four times in five, though small ones can be far off."}, "notes": ["The gradients are for atoms at rest. Vzz is the tensor's principal value of largest size. A coupling is the size of eQVzz/h, for the isotope's tabulated quadrupole moment Q (Stone, IAEA, INDC(NDS)-0833, 2021). A site's number counts its element's sites in the structure's order."], "caution": "Some of these results are doubtful; see the notes after them.", "values": {"sites": {"Sr1": {"Vzz_1e21_V_per_m2": 0.69, "asymmetry": 0.61, "isotope": "87Sr", "quadrupole_coupling_size_MHz": 5.08, "highest_NQR_line_MHz": 0.82}, "Sr2": {"Vzz_1e21_V_per_m2": -1.96, "asymmetry": 0.19, "isotope": "87Sr", "quadrupole_coupling_size_MHz": 14.5, "highest_NQR_line_MHz": 2.4}, "Ca1": {"Vzz_1e21_V_per_m2": -0.32, "asymmetry": 0.03, "isotope": "43Ca", "quadrupole_coupling_size_MHz": 0.317, "highest_NQR_line_MHz": 0.068}, "Ca2": {"Vzz_1e21_V_per_m2": -0.59, "asymmetry": 0.3, "isotope": "43Ca", "quadrupole_coupling_size_MHz": 0.584, "highest_NQR_line_MHz": 0.124}, "Ca3": {"Vzz_1e21_V_per_m2": -0.53, "asymmetry": 0.63, "isotope": "43Ca", "quadrupole_coupling_size_MHz": 0.52, "highest_NQR_line_MHz": 0.107}, "Ca4": {"Vzz_1e21_V_per_m2": -0.31, "asymmetry": 0.27, "isotope": "43Ca", "quadrupole_coupling_size_MHz": 0.308, "highest_NQR_line_MHz": 0.066}, "Mg": {"Vzz_1e21_V_per_m2": 0.33, "asymmetry": 0.41, "Vzz_axis": "along a", "isotope": "25Mg", "quadrupole_coupling_size_MHz": 1.59, "highest_NQR_line_MHz": 0.463}}}, "structure": {"cell": {"a": 13.111, "b": 6.18, "c": 15.113, "beta": 105.71}, "sites": [["Sr", "4i", 0.1605, 0, 0.547], ["Sr", "4i", 0.4126, 0, 0.8654], ["Ca", "4i", 0.0921, 0, 0.7948], ["Ca", "4i", 0.211, 0, 0.2986], ["Ca", "4i", 0.2717, 0, 0.0711], ["Ca", "4i", 0.4815, 0, 0.6252], ["Mg", "2a", 0, 0, 0]], "relaxed_in": "r²SCAN", "starting_structure": "a calculated one from the Alexandria database"}, "ground_state": {"method": "r²SCAN", "program": "dft", "energy_above_hull_meV_per_atom": 42, "magnetic_order": "none"}, "notes_on_the_results": {"notes": ["At Mg, a coarser mesh of k-points changes the gradient by 9%.", "At Sr1, Sr2, Ca1, Ca2, Ca3 and Ca4, a coarser mesh of k-points may change the gradient by up to a quarter, or by 0.04 × 10²¹ V/m² where it is small."]}, "run_times": {"this_property": ["r²SCAN single point with electric field gradients, 2 runs (13 atoms): 16 s (180 k-points) and 27 s (405 k-points) on 16 vCPUs (AMD EPYC)."]}}